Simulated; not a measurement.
{"formula": "Ba2CeThP4", "space_group": "P2/m", "property": "effective masses", "method": {"name": "r²SCAN+rVV10 without spin–orbit coupling or phonons, as the bare bands' conductivity masses, averaged over each edge's carriers at 300 K", "program": "The DFT code and BoltzTraP2 26.3.1", "known_error": "We have no test on f bands, whose masses depend strongly on the functional."}, "notes": ["A carrier's mass is the harmonic mean over directions.", "The distance to the next band is the least at one k-point, among the states within 0.1 eV of the edge.", "In reality an actinide's 5f bands are much changed by spin–orbit coupling and by correlation, which are left out, so the figures for any edge that is made of them are only a rough guide.", "Coordinates of k are in the reciprocal axes of the conventional cell.", "The remaining notes are on the crystal's structure and ground state.", "r²SCAN leaves the 4f electron of trivalent Ce at the Fermi level, which can make an insulator a metal. A partly filled 4f shell has several states in r²SCAN, and a calculation can end in one that is up to 0.1 eV per atom above the lowest."], "caution": "Some of these results are doubtful; see the notes after them.", "structure": {"cell": {"a": 7.441, "b": 4.298, "c": 7.727, "beta": 108.75}, "sites": [["Ba", "1a", 0, 0, 0], ["Ba", "1e", 0.5, 0.5, 0], ["Ce", "1f", 0, 0.5, 0.5], ["Th", "1g", 0.5, 0, 0.5], ["P", "2m", 0.2322, 0, 0.7061], ["P", "2n", 0.2606, 0.5, 0.2906]], "relaxed_in": "r²SCAN+rVV10", "starting_structure": "a calculated one from the Alexandria database"}, "values": {"electron_mass_mₑ": 2.6, "electron_masses_by_direction_mₑ": {"along b": 2.2, "at 2° from the normal to the ab plane": 2.7, "at 2° from a": 3.0}, "electron_density_of_states_mass_mₑ": 2.5, "effective_density_of_conduction_states_at_300_K_per_cm3": 9.7e+19, "conduction_bottom_at": "zone-boundary point k = (0.5, 0.5, −0.5)", "distance_to_the_next_conduction_band_eV": 0.0, "hole_mass_mₑ": 0.84, "hole_masses_by_direction_mₑ": {"along b": 0.68, "at 17° from the normal to the bc plane": 0.8, "at 17° from c": 1.2}, "hole_density_of_states_mass_mₑ": 1.5, "effective_density_of_valence_states_at_300_K_per_cm3": 4.5e+19, "valence_top_at": "Γ", "distance_to_the_next_valence_band_eV": 0.0}, "ground_state": {"method": "r²SCAN+rVV10", "program": "dft", "energy_above_hull_meV_per_atom": 20, "magnetic_order": "none"}, "notes_on_the_results": {"notes": ["The conduction band may be cerium's 4f, which r²SCAN misplaces.", "The remaining notes are on the crystal's structure and ground state.", "At its size, the gap in r²SCAN+rVV10 is typically 20 to 40% too narrow, by our tests, and can be under half the real one.", "Its Ce comes out tetravalent, with no moment, which is doubtful in a compound without N, O, F or Cl: in our tests Ce was trivalent in all 30 such compounds that had a gap and a measured structure, though most of their formulas ask for that. So the real crystal, if it exists, may have moments on Ce, and then a narrower gap or none, whatever the method's usual error."]}, "run_times": {"this_property": ["r²SCAN+rVV10 single point with band energies, 5 runs (8 atoms, 96 k-points): from 8 s (bands at 320 k-points) to 17 s (bands at 266 k-points) on 16 vCPUs, summing to 59 s.", "BoltzTraP2, band interpolation and Boltzmann transport (8 atoms, 12 bands, 588 irreducible k-points): 8 s on 4 vCPUs (Intel Xeon).", "Together these used 16 vCPU-minutes."]}}